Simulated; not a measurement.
{"formula": "Ba2ZnAs2", "space_group": "Cmc2_1", "property": "spin–orbit splittings at the band edges", "method": {"name": "r²SCAN with spin–orbit coupling", "program": "dft", "known_error": "In our tests on 11 semiconductors with no atom heavier than tellurium, r²SCAN's split-off energies were typically 5% under the measured ones (in Carrier and Wei, arXiv:cond-mat/0403409), while its gaps are usually too narrow, and its spin splittings have had only one test against measurement (Sakano et al., arXiv:1205.3005)."}, "notes": ["The bands, and so the gap, were made self-consistent with spin–orbit coupling, with no atom moved.", "Coordinates of k are in the reciprocal axes of the conventional cell."], "caution": "Some of these results are doubtful; see the notes after them.", "values": {"r²SCAN_gap_without_the_coupling_eV": 0.41, "r²SCAN_gap_with_the_coupling_eV": 0.38, "valence_top_at": "Γ", "conduction_bottom_at": "near k = (0.44, 1, 0)", "valence_spin_splitting_meV": 0, "valence_spin_splitting_coefficient_α_eV_Å": 0.07, "conduction_spin_splitting_meV": 20}, "structure": {"cell": {"a": 4.396, "b": 18.199, "c": 7.888}, "sites": [["Ba", "4a", 0, 0.0289, 0], ["Ba", "4a", 0, 0.2093, 0.3158], ["Zn", "4a", 0, 0.3836, 0.0979], ["As", "4a", 0, 0.1608, 0.7201], ["As", "4a", 0, 0.4258, 0.799]], "relaxed_in": "r²SCAN+rVV10", "starting_structure": "a calculated one from the Open Quantum Materials Database"}, "ground_state": {"method": "r²SCAN+rVV10", "program": "dft", "energy_above_hull_meV_per_atom": 38, "magnetic_order": "none"}, "notes_on_the_results": {"notes": ["r²SCAN's gap with the coupling, 0.38 eV, is well under HSE06's with spin–orbit coupling, 0.67, which can make the spin splittings many times too large.", "Without the coupling, neither edge is a threefold level that lies clear of the other bands, so no split-off energy is given.", "Spins at the valence edge: the band's two branches lie within 1 meV of each other. Near Γ they part by 2αk, with a linear coefficient α of 0.07 eV Å along [0 1 0] and next to nothing across it. The spins keep mostly to one axis, along [1 0 0]. Their component along it makes up 94% of their squared length, with each direction of k weighted by its splitting squared. Rashba's pattern makes up 27% of the spins' squared length, with the same weights.", "Spins at the conduction edge: the band's two branches lie 20 meV apart. The edge lies 0.190 Å⁻¹ from the zone-boundary point k = (0.5, 0.5, 0), where time reversal makes them meet, and 39 meV lower than the band there. That is more than the splitting, so the edge has been moved by something else, and no linear coefficient describes it. Close to that point the band's branches part by 2αk, with α of 0.10 eV Å along [1 −3 0] and next to nothing across it, which doesn't count as the edge's.", "The remaining notes are on the crystal's structure and ground state.", "The crystal's relaxation moved far from the starting structure.", "The crystal lies 38 meV per atom above another structure of this formula, a measured one (COD 4315625) in space group Ibam.", "In r²SCAN+rVV10, a gap as narrow as this crystal's is often half the real one, or less."]}, "run_times": {"this_property": ["r²SCAN single point, 2 runs (10 atoms): 11 s (36 k-points) and 23 s (120 k-points) on 4 vCPUs (AMD EPYC).", "r²SCAN single point with band energies (10 atoms, 80 k-points, bands at 102 k-points): 16 s on 16 vCPUs (AMD EPYC).", "r²SCAN single point with band energies (10 atoms, 80 k-points, bands at 12 k-points): 19 s on 4 vCPUs (AMD EPYC).", "r²SCAN+SOC single point with band energies (10 atoms, 48 k-points, with a search for the band edges over many further k-points): 46 s on 16 vCPUs (AMD EPYC).", "Together these used 20 vCPU-minutes."]}}